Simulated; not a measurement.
{"film": "NiAl", "face": "NiAl(100)", "precursor": "Ni(iPr-amd)2", "co_reactants": ["Al(C2H5)3"], "abbreviations": {"HiPr-amd": "N,N'-diisopropylacetamidine, C8H18N2", "iPr-amd": "N,N'-diisopropylacetamidinate, C8H17N2"}, "about": "A calculated cycle of thermal atomic layer deposition (ALD), in growth on one face of the film itself, so it says nothing of nucleation on another material. Its values are calculated, and use a measurement only where they say so. The precursor and the process may never have been tried, and volatility wasn't calculated. * marks an adsorbed species, (g) a gas and (s) a solid. Formulas show which atoms are joined, and no multiple bonds.", "caveat": "In rev-vdW-DF2's tests of this slab with Cl, CO and an adatom, a finer k-mesh than the energies' moved an energy of adsorption by up to 0.02 eV (1.4%), a wider cell (where the site was the same) by 0.007 eV (0.4%), and more held layers by 0.03 eV (1.9%), where the percentages are of those energies' mean size.", "series": ["Thermal ALD on NiAl(100) with Al(C2H5)3, in which the metal's precursor changes", "Thermal ALD on NiAl(100) from Ni(iPr-amd)2, in which the co-reactant changes", "Thermal ALD from Ni(iPr-amd)2 and Al(C2H5)3, in which the film or its face changes"], "conditions": "Ni(iPr-amd)2 at 10 Pa for 2 s, then Al(C2H5)3 at 100 Pa for 10 s, each followed by 5 s in vacuum. Single Al(C2H5)3 units are in equilibrium with larger molecules, which are taken to land as such units with no barrier.", "method": {"slab": "The slab was cut from the crystal at rev-vdW-DF2's lattice (a = 2.881 Å), and is 8.6 Å thick, with its lowest 57% of atoms held and Al outermost. In rev-vdW-DF2 its surface energy is 26% above that of the lowest face that was tried, (110), at chemical potentials midway between those of the film's equilibria with its two neighbouring solids.", "dft": "Plane-wave PAW DFT in our DFT code. Each adsorbed fragment and each step was calculated alone on a slab about 11 to 14 Å wide. Learned potentials proposed poses and paths, and rev-vdW-DF2 gave the structures and the adsorbates' harmonic vibrations. r²SCAN+rVV10, optB88-vdW and RPBE are single points on those. optB88-vdW is close kin to rev-vdW-DF2, so their agreement shows little. RPBE has no dispersion, and can leave a molecule unbound on those structures, which acts as a false barrier to its landing, so its kinetics means little for bulky precursors.", "network": "The steps were listed by rule: the loss of each ligand, the scissions of small fragments, chosen transfers of H and of ligands, and the ways to volatile products. A step outside that list may be faster. A metal complex or silane that any of our cycles doses is taken only in the pose in which it lands, even where a step makes it on the face. Some have a form that is lower by 0.2 to about 2 eV, so such a step can be far too slow. A larger ligand breaks down only by the one or two routes that a rough search with the learned potential PET-MAD found easiest, and takes H in one order. That choice matters: for one Ru precursor, adding other cycles' carbon fragments cut the growth 7 to 600 times, and the precursor's own deposition thousands of times. The co-reactant by itself runs on all this cycle's steps, which depend on the precursor's ligands, so its own deposit, and whether growth counts as self-limited, can differ greatly between cycles on one face.", "rates": "Harmonic transition-state theory, on the adsorbates' own modes less a saddle's lowest, with those under 50 cm⁻¹ raised to that, and ideal gases with their full entropy. There's no tunnelling, and equivalent paths count once. Diffusion and a molecule's landing in its adsorbed state are assumed to have no barrier. An atom joins or leaves a solid, with no barrier, as a bare adatom. On a flat face a lone one usually lies well above the solid, so the last ligand may leave more easily at a real step or island. A metal atom can also do so with one of the face's O, as at a kink, and in a further run with one halogen. Either can give etching, which may or may not be real. Where DFT's layers of a compound film's own elements, or of Al or Zn, gather into islands, atoms also pass straight between those and the solids, which can speed etching as well as growth, though a step's values are a lone adatom's. Other atoms first have to leave theirs.", "simulation": "Our own mean-field rate equations, with 15 sites a nm² and nothing fitted to measurements, ran from the clean face for up to 100 cycles. Residues can go on building up for thousands, so even a growth that isn't marked as still changing may later fall, or stop. By-products never return, one with a metal, Si or B but no C or H leaves no faster than its vapour pressure in that functional allows (where it isn't also a reactant, and the calculated solids and 100 Pa of O2 can make it up; RPBE's is often many powers of ten above the others', and can give false etching), and the face keeps its structure. In a cycle, residues stay on top and block the face, and a solid that their chemical potentials favour is only noted. The precursor was also run by itself, on the steps that all its cycles on this face share, and once more with its metal's carbides, nitrides, oxides and phosphides free to grow and one atomic layer of the film within reach. Any carbon of its own can also become graphite, with no barrier, in a third such run, and in no other. In those three its own O, and its N except on a nitride, are crowded as its other fragments are. No other solid has a surface of its own, so the model can miss the growth of an oxide that ends a real window. The cycles ended sooner only where they repeated exactly, or were very slow to integrate. Any others are marked as still changing if their deposit varied by over 5% plus 0.005 atoms a nm² in the last 30, unless they swing. A swing's mean can depend on the time steps. The metal and each calculated compound of the film's two elements can grow, with no barrier to nucleation or to mixing, though a bare metal atom reaches a compound only through its pure solid, and one atomic layer of the earlier film can react in each cycle, or in the whole of a reactant's run by itself. Many windows rest on that depth. Bare foreign adatoms that are under 1e-20 a site name no solid, unless the face also holds islands of them, or bare carbon chains.", "crowding": "A fragment's binding weakens as in DFT's layers of it, or of one with the same two or more atoms other than H, and steeply beyond the densest, which a small cell can make too sharp for a large ligand. Any other, and NH3, is raised by the layer's spreading pressure times its van der Waals footprint, and if it's volatile by at most its binding. Any attraction in DFT's layers is left out, unless single atoms gather into islands. A gas with a calculated vapour pressure counts as volatile above 1e-4 Pa, a sharp switch that can itself start or stop the growth. Only this cycle's own layers lend their curves, so another cycle on this face may crowd the same fragment differently. A molecule that may lie on top of the layer takes almost no room, so one that evaporates slowly can pile up past a layer. A metal complex's saddle is raised as its reactants are, and any other by the mean of its two sides. There are no hydrogen bonds between unlike species, so NH3 and H2O are hindered too much. In 5678 of our rev-vdW-DF2 calculations of a fragment or a saddle in a layer of another, made after this rule was chosen, the mean rise was 0.52 eV, and 0.80 eV by this rule, whose mean error was 0.50 eV (77% of the rises' mean size). 40% of those layers were of O, CO, Cl or F, and 75% on pure metals. A full layer can jam, since a step's products need their whole size in it, which can give a false lack of growth. Growth can be very sensitive to those sizes: making one residue 7% smaller cut one cycle's a hundredfold, and giving fragments that differ only in H their own sizes, in place of one, moved some onsets by over 200 K, in several functionals alike. The model also assumes that H crowds only H, that bare metal atoms crowd only each other, that a co-reactant's own O, N, halogen, Si, B, Al or Zn species crowd only each other (but for O beside a halide or oxide precursor), and that all the rest crowd each other. In DFT's layers those groups do crowd each other. The assumption stands in for a real layer's defects and for reactions on top of it, so the groups' amounts can add up to more than a real face holds. One further run has a single group. Where a layer was calculated in two cells, and its lone fragment binds more strongly in the wider one than in the narrower, that gain is left out, as is any smaller repulsion."}, "checks_against_measurements": ["This model missed our pass mark against published processes (70% of each outcome right, and temperatures within 50 K, better than guessing their median and 75% in order). So did an earlier version, whose cases guided its changes. It ran at its own doses, on flat faces, and is fitted to no case, but wasn't built blind to any. Growth counted, self-limited or not, at any temperature that the paper tried, unless one foreign solid stayed favoured. The figures are rev-vdW-DF2's. Its new cases are too few for a pass. Of 6 processes that grew the metal, it grew it in 3, but all of those are just old cases with one more dose. In 6 that grew an oxide or a nitride, it grew no metal, but nothing else either. For 7 precursors, its temperatures of decomposition were a mean 219 K from the published ones (42% of the absolute temperature; +162 K with its sign), or 120 K (23%; +40 K) if their carbon can become graphite, against 85 K for guessing their median. Many of the published ones are only upper bounds, and one is disputed. On the old cases, which are no test of the changes, it grew the metal in 19 of the 24 that did (RPBE in 4, and rev-vdW-DF2 in 2 if every adsorbate crowds every other), and wrongly in 3 of the 11 that didn't. It was off by 78 K (16%; +58 K) in 18 lowest reported temperatures of growth, against 47 K for guessing, and by 267 K (50%; +255 K) in 8 of decomposition, or 126 K (24%; +37 K) with graphite, against 86 K. Temperatures outside 50 to 650 °C count as those ends, and without graphite 9 of the 15 precursors didn't decompose below 650 °C. Most of the processes that grew the metal burn the ligands of Ru, Rh or Ir, and none confirms the model's growth from a chloride, or of a silicide or an aluminide.", "The model also missed our pass mark on published processes for Co, Cu, Ni, Pt, W and four nitrides, with no silicide or aluminide among them. They were listed beforehand, but the model was then changed after runs on closely related cycles, and a few weren't calculated. In rev-vdW-DF2 it grew the metal in 13 of 15 that did (7 if every adsorbate crowds every other, and 4 in RPBE), though two of those were only a Cu precursor's own decomposition. The count stayed at 13 until more of nitrogen's steps were added, which made it 14, but that came after these results had been seen, so the gain is no test. It grew the metal in just 2 of 12 more that had been set aside as poorer tests. It grew a conducting nitride in 2 of 10 that did, and only from 450 °C. Of 28 that gave an oxide, another nitride or nothing, it wrongly grew the conductor in 11 (4 with that crowding), and nothing in 14. With O₂ or O₃ as the only co-reactant, all 12 processes of Co, Cu, Ni and W really gave oxides, but it gave the metal in 7. It was off by a mean 122 K (23% of the absolute temperature; +89 K with its sign) in 11 lowest reported temperatures of growth, most of all on the nitrides, against 79 K for guessing their median. In 11 temperatures of decomposition, many only bounds and none on Cu or Ni, it was off by 264 K (51%; +264 K), or 135 K (26%; +84 K) with graphite, against 66 K. Those figures count as 650 °C the 2 that didn't grow below that, and the 7 that didn't decompose (1 with graphite).", "Against the tabulated enthalpies of 26 whole reactions of 12 precursors (halides, carbonyls and RuO₄), for each molecule of precursor, the mean absolute error was 1.57 eV (47% of the mean size) in rev-vdW-DF2, 1.59 (47%) in r²SCAN+rVV10, 1.94 (57%) in optB88-vdW and 1.76 (52%) in RPBE. Every one was too far uphill in every method, so the methods' spread doesn't show this error. VASP repeated three of them in all but RPBE, and was a further 0.05 to 0.36 eV uphill (2% to 13% of the error). In rev-vdW-DF2, 93 differences between them of over 0.3 eV (5.1 on average) were 15% off, and 95% had the right sign. So rev-vdW-DF2 missed our pass mark (0.5 eV and 15%). For 3 that burn two precursors' ligands, the mean absolute error was 5.53 eV (8.9% of the mean size) in rev-vdW-DF2, 4.46 (7.1%) in r²SCAN+rVV10, 5.67 (9.1%) in optB88-vdW and 4.88 (7.8%) in RPBE. So rev-vdW-DF2 missed our pass mark (the same).", "Against 15 barriers of small molecules on Ru, Rh, Ir and NiAl, derived from measurements (three are those of functionals that match molecular beams, one of them RPBE), the mean absolute error was 0.41 eV (46% of the mean size) in rev-vdW-DF2, 0.50 (55%) in r²SCAN+rVV10, 0.35 (39%) in optB88-vdW and 0.16 (18%) in RPBE. On average rev-vdW-DF2 put the 7 from the gas 0.56 eV (77%) too low, the 5 splittings on the surface 0.29 eV (31%) too low and the 3 recombinations 0.28 eV (22%) too high. In rev-vdW-DF2, 29 differences between them of over 0.2 eV (0.87 on average) were 58% off, and 86% had the right sign. So rev-vdW-DF2 missed our pass mark (0.2 eV and 25%, with differences under 50% off and 85% right in sign). RPBE met it. Trends between faces are barely tested. No measured case had a halogen, a precursor or a large ligand, or was on Mo or a silicide.", "Against 9 binding energies of H, O and small molecules on Ru, Rh and Ir, derived from measurements, the mean absolute error was 0.33 eV (29% of the mean size) in rev-vdW-DF2, 0.49 (43%) in r²SCAN+rVV10, 0.33 (29%) in optB88-vdW and 0.29 (25%) in RPBE. In rev-vdW-DF2, all of them were too strong. RPBE's error is mostly that of NH₃ and two alkanes, which it binds too weakly or not at all. In rev-vdW-DF2, 7 differences between them of over 0.2 eV (0.61 on average) were 25% off, and 100% had the right sign. So rev-vdW-DF2 missed our pass mark (0.2 eV and 25%, with differences under 50% off and 85% right in sign). Trends between faces are barely tested. No measured case had a halogen, a precursor or a large ligand, or was on Mo or a compound."], "this_network": {"fragments": 81, "steps": {"with a saddle": 108, "with no saddle on their lowest proposed path": 3, "with an estimated top": 4}, "layers": 15}, "how_steps_are_given": "Each functional's list is the reaction energy and the barrier (electronic, in eV), and log10 of the rate constant per second at 200, 300 and 400 °C. All are for the bare face, and count from reactants that lie apart, so crowding changes them. A rate is the constant times each reactant's coverage, and a landing's is for one site at its dose's pressure. The bonds and the prefactor are rev-vdW-DF2's, and the prefactor goes with the electronic barrier at 300 °C. The lists of fastest steps rank only scissions, chosen transfers and desorption, and not additions or most other reverse steps, which may be faster.", "cycle": {"simulation": "rev-vdW-DF2's at 400 °C", "outcome": "the cycles deposit an excess of the co-reactant's metal, with solid C favoured; the co-reactant by itself, from the clean face, goes on depositing its own metal", "route": "A closed route for one unit of film, which doesn't run at any useful rate. It's pieced together from the commonest steps in any of that simulation's cycles, with a preference for taking up a co-reactant and for ordinary by-products.", "net": {"reaction": "Ni(iPr-amd)2(g) + Al(C2H5)3(g) → NiAl(s) + 2 CH3CH(CH3)NC(CH3)NC(CH3)CH3(g) + 3 C2H4(g) + 5/2 H2(g)", "electronic energy, and free energy at 200, 300 and 400 °C with each gas at 1 bar, in eV": {"rev-vdW-DF2": [2.13, -2.42, -3.22, -4.0], "r²SCAN+rVV10": [2.68, -1.88, -2.67, -3.46], "optB88-vdW": [2.32, -2.24, -3.03, -3.82], "RPBE": [1.13, -3.42, -4.22, -5.01]}, "agreement": "The functionals agree on the sign at 300 °C, where they differ by up to 1.55 eV, or 47% of its mean size.", "by_other_methods": {"about": "Enthalpy at 298 K, partly from measurement. The gases and the solid's free atoms are in each method, in Gaussians, with rev-vdW-DF2's vibrations. The atoms condense by their elements' measured enthalpies of sublimation (CRC Handbook, 2000), and a compound forms from its elements in rev-vdW-DF2. It has no spin–orbit coupling, whose lowering of a heavy atom would put deposition further downhill. No rate or simulation uses it. Against the tabulated enthalpies of 12 reductions of gaseous halides and oxides by H₂, the mean absolute error was 0.46 eV (20% of the mean size) in ωB97M-V, 0.55 (23%) in ωB97M(2) and 0.35 (15%) in CCSD(T). So ωB97M-V missed our pass mark (0.5 eV and 15%). On the 26 reactions by which the slabs' methods were checked, the mean absolute error was 0.72 eV (21% of the mean size) in ωB97M-V, 0.85 (25%) in ωB97M(2) and 0.32 (9.4%) in CCSD(T). On the 3 that burn ligands, the mean absolute error was 1.68 eV (2.7% of the mean size) in ωB97M-V, 1.68 (2.7%) in ωB97M(2) and 0.32 (2.1%) in CCSD(T) (on the 1 that gave a value). No scored case had Rh or Ir. The double hybrid ωB97M(2) can break down on Ni and Co complexes: it gives 4.0 eV for Ni(CO)4 → Ni + 4 CO, over twice CCSD(T)'s 1.9. No scored case had Co.", "enthalpy_at_25_°C_eV": {"ωB97M-V": 1.82, "ωB97M(2)": 2.1}}}, "doses": [{"dose": "Ni(iPr-amd)2", "sum": "Ni(iPr-amd)2(g) + Al* → NiAl(s) + 2 CH3CH(CH3)NC(CH3)NC(CH3)CH3(g) + H2(g)", "steps": [{"step": "Ni(iPr-amd)2(g) → Ni(iPr-amd)2*", "rev-vdW-DF2": [-1.11, 0.0, 3.6, 3.6, 3.6], "r²SCAN+rVV10": [-1.09, 0.0, 3.6, 3.6, 3.6], "optB88-vdW": [-1.41, 0.0, 3.6, 3.6, 3.6], "RPBE": [0.8, 0.8, -11.6, -10.0, -8.9]}, {"step": "Ni(iPr-amd)2* → Ni(CH3CH(CH3)NC(CH3)NC(CH3)CH3)(iPr-amd)* + H*", "rev-vdW-DF2": [-4.72, 0.0, 13.0, 13.1, 13.1], "r²SCAN+rVV10": [-4.91, 0.0, 13.0, 13.1, 13.1], "optB88-vdW": [-4.68, 0.0, 13.0, 13.1, 13.1], "RPBE": [-2.97, 0.0, 13.0, 13.1, 12.6], "bonds_at_the_saddle": "C–H 1.41 Å", "log10_prefactor": 13.1}, {"step": "Ni(CH3CH(CH3)NC(CH3)NC(CH3)CH3)(iPr-amd)* → Ni(iPr-amd)* + CH3CH(CH3)NC(CH3)NC(CH3)CH3*", "note": "Its top isn't a converged saddle, but is held where a learned potential's was.", "rev-vdW-DF2": [-1.29, 0.62, 6.0, 7.2, 8.0], "r²SCAN+rVV10": [-1.38, 0.71, 5.1, 6.4, 7.4], "optB88-vdW": [-1.28, 0.62, 6.0, 7.2, 8.1], "RPBE": [-1.68, 0.54, 6.9, 8.0, 8.7], "log10_prefactor": 12.7}, {"step": "Ni(iPr-amd)* → Ni(CH3CH(CH3)NC(CH3)NC(CH3)CH3)* + H*", "rev-vdW-DF2": [-0.19, 0.65, 7.3, 8.3, 9.0], "r²SCAN+rVV10": [-0.15, 0.6, 7.9, 8.8, 9.4], "optB88-vdW": [-0.22, 0.74, 6.3, 7.5, 8.4], "RPBE": [-0.58, 0.7, 6.8, 7.9, 8.7], "bonds_at_the_saddle": "C–H 1.57 Å", "log10_prefactor": 14.0}, {"step": "Ni(CH3CH(CH3)NC(CH3)NC(CH3)CH3)* → Ni* + CH3CH(CH3)NC(CH3)NC(CH3)CH3*", "rev-vdW-DF2": [-0.26, 1.05, 1.2, 3.2, 4.5], "r²SCAN+rVV10": [-0.11, 1.27, -1.1, 1.2, 2.9], "optB88-vdW": [-0.32, 0.98, 2.0, 3.8, 5.1], "RPBE": [-0.24, 1.19, -0.2, 2.0, 3.5], "bonds_at_the_saddle": "Ni–N 3.52 Å", "log10_prefactor": 12.4}, {"step": "CH3CH(CH3)NC(CH3)NC(CH3)CH3* → CH3CH(CH3)NC(CH3)NC(CH3)CH3(g)", "times": "2", "rev-vdW-DF2": [3.55, 3.55, -16.9, -10.5, -5.9], "r²SCAN+rVV10": [3.79, 3.79, -19.4, -12.5, -7.7], "optB88-vdW": [3.7, 3.7, -18.5, -11.8, -7.1], "RPBE": [1.77, 1.77, 2.0, 5.2, 7.4], "log10_prefactor": 20.8}, {"step": "2 H* → H2*", "rev-vdW-DF2": [1.0, 1.2, 0.7, 2.9, 4.5], "r²SCAN+rVV10": [1.13, 1.35, -0.9, 1.6, 3.4], "optB88-vdW": [1.07, 1.28, -0.2, 2.2, 3.9], "RPBE": [0.84, 1.16, 1.1, 3.3, 4.8], "bonds_at_the_saddle": "H–H 0.83 Å", "log10_prefactor": 13.5}, {"step": "H2* → H2(g)", "rev-vdW-DF2": [0.04, 0.04, 11.3, 11.2, 11.1], "r²SCAN+rVV10": [0.03, 0.03, 11.4, 11.3, 11.2], "optB88-vdW": [0.05, 0.05, 11.2, 11.1, 11.0], "RPBE": [0.0, 0.0, 11.7, 11.5, 11.4], "log10_prefactor": 11.5}, {"step": "Ni* → Ni(s)", "reaction_energy_eV": {"rev-vdW-DF2": 0.21, "r²SCAN+rVV10": -0.05, "optB88-vdW": 0.28, "RPBE": 0.38}}, {"step": "Ni(s) + Al* → NiAl(s)", "reaction_energy_eV": {"rev-vdW-DF2": -0.79, "r²SCAN+rVV10": -0.84, "optB88-vdW": -0.71, "RPBE": -0.78}}]}, {"dose": "Al(C2H5)3", "sum": "Al(C2H5)3(g) → Al* + 3 C2H4(g) + 3/2 H2(g)", "steps": [{"step": "Al(C2H5)3(g) → Al(C2H5)3*", "rev-vdW-DF2": [-1.5, 0.0, 4.9, 4.8, 4.8], "r²SCAN+rVV10": [-1.7, 0.0, 4.9, 4.8, 4.8], "optB88-vdW": [-1.53, 0.0, 4.9, 4.8, 4.8], "RPBE": [-0.19, 0.0, 0.9, 0.8, 0.7]}, {"step": "Al(C2H5)3* → Al(C2H5)2* + C2H5*", "note": "Its lowest proposed path had no saddle. Any further barrier is the height of a pose on that path over the lowest one. In DFT further bonds parted beyond its top.", "rev-vdW-DF2": [-1.06, 0.0, 13.0, 13.1, 13.1], "r²SCAN+rVV10": [-1.05, 0.0, 13.0, 13.1, 13.1], "optB88-vdW": [-1.06, 0.0, 13.0, 13.1, 13.1], "RPBE": [-1.25, 0.0, 13.0, 13.1, 13.1], "log10_prefactor": 13.1}, {"step": "Al(C2H5)2* → Al(C2H5)* + C2H5*", "rev-vdW-DF2": [-0.82, 0.1, 11.3, 11.5, 11.6], "r²SCAN+rVV10": [-0.79, 0.21, 10.2, 10.6, 10.8], "optB88-vdW": [-0.87, 0.07, 11.6, 11.8, 11.9], "RPBE": [-1.02, 0.09, 11.5, 11.6, 11.7], "bonds_at_the_saddle": "Al–C 2.99 Å", "log10_prefactor": 12.4}, {"step": "Al(C2H5)* → Al* + C2H5*", "rev-vdW-DF2": [-0.29, 0.66, 5.3, 6.5, 7.3], "r²SCAN+rVV10": [-0.33, 0.71, 4.9, 6.1, 7.0], "optB88-vdW": [-0.28, 0.71, 4.9, 6.1, 7.0], "RPBE": [0.02, 1.06, 1.1, 3.0, 4.3], "bonds_at_the_saddle": "Al–C 2.70 Å", "log10_prefactor": 12.4}, {"step": "C2H5* → C2H4* + H*", "times": "3", "rev-vdW-DF2": [-0.39, 1.01, 2.9, 4.5, 5.6], "r²SCAN+rVV10": [-0.39, 1.05, 2.6, 4.2, 5.3], "optB88-vdW": [-0.44, 1.07, 2.3, 4.0, 5.1], "RPBE": [-0.24, 1.19, 1.1, 3.0, 4.3], "bonds_at_the_saddle": "C–H 1.57 Å", "log10_prefactor": 13.4}, {"step": "C2H4* → C2H4(g)", "times": "3", "rev-vdW-DF2": [1.8, 1.8, -2.3, 0.9, 3.2], "r²SCAN+rVV10": [1.92, 1.92, -3.7, -0.2, 2.2], "optB88-vdW": [1.85, 1.85, -2.9, 0.5, 2.8], "RPBE": [1.25, 1.25, 3.5, 5.8, 7.3], "log10_prefactor": 16.7}, {"step": "2 H* → H2*", "times": "3/2", "values": "as above"}, {"step": "H2* → H2(g)", "times": "3/2", "values": "as above"}]}]}, "competing_reactions": {"fastest_steps_of_each_reactant_and_ligand": {"Ni(iPr-amd)2*": [{"step": "Ni(iPr-amd)2* → Ni(CH3CH(CH3)NC(CH3)NC(CH3)CH3)(iPr-amd)* + H*", "values": "as above"}, {"step": "Ni(iPr-amd)2* + H* → Ni(iPr-amd)* + HiPr-amd*", "note": "Its top isn't a converged saddle, but is held where a learned potential's was.", "rev-vdW-DF2": [-5.38, 0.0, 13.0, 13.1, 13.1], "r²SCAN+rVV10": [-5.71, 0.0, 13.0, 13.1, 13.1], "optB88-vdW": [-5.19, 0.0, 13.0, 13.0, 12.6], "RPBE": [-3.87, 1.19, -1.0, 1.0, 2.4], "log10_prefactor": 13.1}, {"step": "Ni(iPr-amd)2* → Ni(iPr-amd)2(g)", "rev-vdW-DF2": [1.11, 1.11, 7.9, 9.9, 11.3], "r²SCAN+rVV10": [1.09, 1.09, 8.2, 10.1, 11.4], "optB88-vdW": [1.41, 1.41, 4.7, 7.2, 9.0], "RPBE": [-0.8, 0.0, 13.0, 13.1, 13.1], "log10_prefactor": 19.6}], "Al(C2H5)3*": [{"step": "Al(C2H5)3* → Al(C2H5)2* + C2H5*", "values": "as above"}, {"step": "Al(C2H5)3* → Al(C2H5)3(g)", "rev-vdW-DF2": [1.5, 1.5, 3.0, 5.6, 7.5], "r²SCAN+rVV10": [1.7, 1.7, 0.9, 3.9, 6.0], "optB88-vdW": [1.53, 1.53, 2.7, 5.4, 7.3], "RPBE": [0.19, 0.19, 13.0, 13.1, 13.1], "log10_prefactor": 18.8}], "iPr-amd*": [{"step": "iPr-amd* → CH3CH(CH3)NCCH3* + CH3CH(CH3)N*", "rev-vdW-DF2": [-0.56, 0.2, 11.0, 11.3, 11.4], "r²SCAN+rVV10": [-0.46, 0.21, 10.9, 11.1, 11.3], "optB88-vdW": [-0.68, 0.13, 11.8, 11.9, 11.9], "RPBE": [-0.54, 0.48, 8.1, 8.8, 9.3], "bonds_at_the_saddle": "C–N 1.92 Å", "log10_prefactor": 13.0}, {"step": "iPr-amd* → CH3CH(CH3)NC(CH3)NC(CH3)CH3* + H*", "rev-vdW-DF2": [-0.14, 0.63, 6.8, 7.6, 8.2], "r²SCAN+rVV10": [-0.12, 0.64, 6.7, 7.6, 8.2], "optB88-vdW": [-0.2, 0.63, 6.8, 7.7, 8.2], "RPBE": [0.02, 1.07, 2.1, 3.8, 4.9], "bonds_at_the_saddle": "C–H 1.61 Å", "log10_prefactor": 13.2}], "C2H5*": [{"step": "C2H5* → C2H4* + H*", "values": "as above"}, {"step": "C2H5* → CH3CH* + H*", "rev-vdW-DF2": [-0.15, 1.28, 0.4, 2.5, 4.0], "r²SCAN+rVV10": [-0.12, 1.34, -0.3, 2.0, 3.5], "optB88-vdW": [-0.2, 1.32, -0.1, 2.1, 3.6], "RPBE": [-0.05, 1.38, -0.7, 1.6, 3.2], "bonds_at_the_saddle": "C–H 1.62 Å", "log10_prefactor": 13.7}, {"step": "C2H5* → CH2* + CH3*", "rev-vdW-DF2": [-0.59, 1.72, -4.5, -1.4, 0.7], "r²SCAN+rVV10": [-0.64, 1.81, -5.5, -2.2, 0.1], "optB88-vdW": [-0.67, 1.72, -4.5, -1.4, 0.7], "RPBE": [-0.54, 1.86, -5.9, -2.6, -0.3], "bonds_at_the_saddle": "C–C 2.16 Å", "log10_prefactor": 13.7}]}, "the_precursor_alone": {"about": "One dose and purge of the precursor on the clean face at 400 °C, in rev-vdW-DF2's simulation.", "gases_given_off_less_taken_up_per_nm2": {"H2(g)": 5.5, "Ni(iPr-amd)2(g)": -0.6, "CH3CH(CH3)NC(CH3)NC(CH3)CH3(g)": 0.035}, "left_on_each_nm2": {"CH2C(CH2)N*": 2.1, "C2*": 1.1, "Ni*": 0.97, "Al*": 0.31, "N*": 0.26, "CHCHCH*": 0.24}, "one_of_its_routes": "Ni(iPr-amd)2(g) → Ni* + 4 CH2C(CH2)N* + 9 H2(g) + 2 C2*", "steps": [{"step": "Ni(iPr-amd)2(g) → Ni(iPr-amd)2*", "values": "as above"}, {"step": "Ni(iPr-amd)2* → Ni(CH3CH(CH3)NC(CH3)NC(CH3)CH3)(iPr-amd)* + H*", "values": "as above"}, {"step": "Ni(CH3CH(CH3)NC(CH3)NC(CH3)CH3)(iPr-amd)* → Ni(iPr-amd)* + CH3CH(CH3)NC(CH3)NC(CH3)CH3*", "values": "as above"}, {"step": "Ni(iPr-amd)* → Ni* + iPr-amd*", "note": "Its lowest proposed path had no saddle. Any further barrier is the height of a pose on that path over the lowest one.", "rev-vdW-DF2": [-0.3, 0.74, 5.9, 7.3, 8.4], "r²SCAN+rVV10": [-0.14, 0.85, 4.8, 6.4, 7.6], "optB88-vdW": [-0.35, 0.72, 6.1, 7.5, 8.5], "RPBE": [-0.85, 0.72, 6.2, 7.6, 8.5], "log10_prefactor": 13.9}, {"step": "iPr-amd* → CH3CH(CH3)NCCH3* + CH3CH(CH3)N*", "times": "2", "values": "as above"}, {"step": "CH3CH(CH3)NCCH3* → CH3C(CH3)NCCH3* + H*", "times": "2", "rev-vdW-DF2": [0.33, 0.88, 4.5, 5.9, 6.9], "r²SCAN+rVV10": [0.41, 0.91, 4.1, 5.6, 6.7], "optB88-vdW": [0.31, 0.91, 4.2, 5.7, 6.7], "RPBE": [0.48, 0.97, 3.6, 5.1, 6.3], "bonds_at_the_saddle": "C–H 1.59 Å", "log10_prefactor": 13.7}, {"step": "CH3C(CH3)NCCH3* → CH3C(CH3)N* + CH3C*", "times": "2", "rev-vdW-DF2": [-0.93, 0.77, 6.6, 8.0, 9.0], "r²SCAN+rVV10": [-1.08, 0.55, 9.0, 10.0, 10.7], "optB88-vdW": [-0.99, 0.72, 7.1, 8.4, 9.4], "RPBE": [-1.37, 0.62, 8.2, 9.3, 10.1], "bonds_at_the_saddle": "C–N 1.84 Å", "log10_prefactor": 14.8}, {"step": "CH3CH(CH3)N* → CH3C(CH3)N* + H*", "times": "2", "rev-vdW-DF2": [-0.41, 0.17, 12.0, 12.1, 12.2], "r²SCAN+rVV10": [-0.47, 0.13, 12.5, 12.5, 12.5], "optB88-vdW": [-0.42, 0.2, 11.7, 11.9, 12.0], "RPBE": [-0.45, 0.31, 10.5, 10.9, 11.2], "bonds_at_the_saddle": "C–H 1.54 Å", "log10_prefactor": 13.6}, {"step": "CH3C(CH3)N* → CH3C(CH2)N* + H*", "times": "4", "rev-vdW-DF2": [-0.44, 0.91, 3.7, 5.1, 6.1], "r²SCAN+rVV10": [-0.51, 1.0, 2.8, 4.3, 5.4], "optB88-vdW": [-0.49, 0.89, 3.9, 5.2, 6.2], "RPBE": [-0.14, 1.12, 1.5, 3.2, 4.5], "bonds_at_the_saddle": "C–H 1.70 Å", "log10_prefactor": 13.1}, {"step": "CH3C(CH2)N* → CH2C(CH2)N* + H*", "times": "4", "rev-vdW-DF2": [-0.96, 0.88, 4.8, 6.1, 7.1], "r²SCAN+rVV10": [-1.03, 1.01, 3.4, 5.0, 6.1], "optB88-vdW": [-1.01, 0.84, 5.1, 6.4, 7.4], "RPBE": [-0.79, 0.97, 3.8, 5.3, 6.4], "bonds_at_the_saddle": "C–H 1.81 Å", "log10_prefactor": 13.9}, {"step": "CH3C* → CH2C* + H*", "times": "2", "rev-vdW-DF2": [0.03, 1.3, -0.2, 2.0, 3.5], "r²SCAN+rVV10": [-0.07, 1.39, -1.1, 1.3, 2.9], "optB88-vdW": [0.02, 1.29, 0.0, 2.1, 3.6], "RPBE": [0.3, 1.48, -2.1, 0.4, 2.2], "bonds_at_the_saddle": "C–H 1.51 Å", "log10_prefactor": 13.4}, {"step": "CH2C* → CHC* + H*", "times": "2", "rev-vdW-DF2": [-0.05, 0.9, 4.8, 6.2, 7.3], "r²SCAN+rVV10": [0.01, 0.95, 4.3, 5.8, 6.9], "optB88-vdW": [-0.11, 0.88, 5.0, 6.4, 7.4], "RPBE": [0.05, 1.01, 3.6, 5.3, 6.4], "bonds_at_the_saddle": "C–H 1.84 Å", "log10_prefactor": 14.1}, {"step": "CHC* → C2* + H*", "times": "2", "rev-vdW-DF2": [0.21, 1.21, 1.5, 3.5, 5.0], "r²SCAN+rVV10": [0.24, 1.19, 1.7, 3.8, 5.2], "optB88-vdW": [0.12, 1.17, 1.9, 3.9, 5.3], "RPBE": [0.28, 1.26, 0.9, 3.1, 4.6], "bonds_at_the_saddle": "C–H 1.85 Å", "log10_prefactor": 14.2}, {"step": "CH3CH(CH3)NC(CH3)NC(CH3)CH3* + H* → iPr-amd*", "rev-vdW-DF2": [0.14, 0.77, 3.9, 5.3, 6.3], "r²SCAN+rVV10": [0.12, 0.76, 4.1, 5.4, 6.4], "optB88-vdW": [0.2, 0.83, 3.3, 4.8, 5.8], "RPBE": [-0.02, 1.05, 1.0, 2.9, 4.2], "bonds_at_the_saddle": "C–H 1.61 Å", "log10_prefactor": 12.1}, {"step": "2 H* → H2*", "times": "9", "values": "as above"}, {"step": "H2* → H2(g)", "times": "9", "values": "as above"}]}, "by_thermodynamics": {"about": "Each reactant's most favourable overall reaction by itself or with the film, whatever its rate, among the calculated solids and this network's gases, by rev-vdW-DF2's free energy at 300 °C.", "Ni(iPr-amd)2": {"reaction": "23/2 NiAl(s) + Ni(iPr-amd)2(g) → 5/2 Ni5Al3(s) + 4 AlN(s) + 15/2 C(s) + 17/2 CH4(g)", "electronic energy, and free energy at 200, 300 and 400 °C with each gas at 1 bar, in eV": {"rev-vdW-DF2": [-12.91, -17.78, -18.63, -19.46], "r²SCAN+rVV10": [-13.22, -18.09, -18.94, -19.77], "optB88-vdW": [-13.97, -18.84, -19.69, -20.52], "RPBE": [-11.65, -16.52, -17.37, -18.2]}, "agreement": "The functionals agree on the sign at 300 °C, where they differ by up to 2.32 eV, or 12% of its mean size."}, "Al(C2H5)3": {"reaction": "2 NiAl(s) + Al(C2H5)3(g) → Ni2Al3(s) + 9/4 C(s) + 15/4 CH4(g)", "electronic energy, and free energy at 200, 300 and 400 °C with each gas at 1 bar, in eV": {"rev-vdW-DF2": [-2.68, -4.12, -4.39, -4.65], "r²SCAN+rVV10": [-2.75, -4.18, -4.45, -4.71], "optB88-vdW": [-2.64, -4.08, -4.34, -4.6], "RPBE": [-2.52, -3.95, -4.22, -4.48]}, "agreement": "The functionals agree on the sign at 300 °C, where they differ by up to 0.23 eV, or 5% of its mean size."}}, "decomposition_in_the_gas": {"method": "Single points in Gaussian bases in our DFT code, on PBE0-D3(BJ) structures, for the single steps that a search with the learned potential OrbMol-v2 found likeliest. Saddles have transition-state theory's rates, and bonds that break without one a ceiling, from rejoining at every collision. The rates are for 10 Pa of the vapour in 100 Pa of N2, and are forward ones alone, so less is lost where the products rejoin. Surfaces, chains and routes of several steps aren't counted, and can be far faster. Against 5 measured rates of silanes' and aluminium alkyls' eliminations at high pressure, the rates were off by a mean factor of 18.1 in ωB97M-V, 19.8 in PBE0-D3(BJ) and 86.0 in r²SCAN-D4. As free-energy barriers, in ωB97M-V, 8 differences between them of over 0.2 eV (0.68 on average) were 29% off, and 100% had the right sign. So ωB97M-V missed our pass mark (tenfold, with differences under 50% off and 85% right in sign). No transition metal's rate was checked, nor the slowing at low pressure. These rates aren't in the simulation.", "Ni(iPr-amd)2": {"no_result": "It isn't given here."}, "Al(C2H5)3": {"fastest_at_400_°C": "Al(C2H5)3 → AlH(C2H5)2 + C2H4", "log10 of the calculated channels' forward rate per second at 200, 300 and 400 °C": {"ωB97M-V": [-1.5, 1.0, 2.8], "PBE0-D3(BJ)": [-0.8, 1.6, 3.3], "r²SCAN-D4": [0.5, 2.6, 4.2], "ωB97M(2)": [-2.0, 0.6, 2.4], "CCSD(T)": [-1.8, 0.8, 2.6]}}}}, "simulated_growth": {"about": "Simulated every 25 °C. Growth is the metal's atoms a nm² in the last cycle, and counts from 0.15. It's unlimited, as in chemical vapour deposition, if it's over 30 or if a dose of the precursor by itself still deposits over a quarter as much after 200 to 1,900 s of it, on the shared steps, which lack any traps or routes that this cycle's add. That deposit may then still be changing, by tenfold or more. What one reactant deposits otherwise is named at about that share, and etching is a net loss of the metal. Such rates assume an endless supply of gas. Self-limited growth needn't be saturated, since the cycle may clear the residues that stop a reactant by itself. A window is where growth is self-limited, the metal's share of the deposit is within 9 at.% of the film's, the precursor doesn't go on depositing with its residues, and no foreign solid is named. One is named only if it's favoured at the end of every dose (in unlimited growth, of the precursor's), among the elements and the incomplete set of compounds, nearly all binary, that were calculated. The face also has to hold over one atom a nm² of each of its foreign elements, even if only in whole ligands, so a solid may be favoured within a window too. Of several, the one that gains most for each of its atoms is named, though another may be more stable. All four functionals put every checked deposition from a halide, a carbonyl or RuO4 too far uphill, by about half of its enthalpy's mean size, so a lack of growth, or etching, may be false even where they agree.", "doubt": "The precursor's carbon has no sink in the model's main runs, so any that stays shuts the face, and limits the growth by assumption. A lack of deposition by the precursor alone, or a window's upper end, is therefore no sign that it's stable. In the other limit, if its carbon can also become graphite with no barrier, which may be too easy, the precursor alone still stops up to 650 °C in rev-vdW-DF2. Other residues, or fragments that don't reach bare C, can still shut the face, so that is no sign of stability either.", "rev-vdW-DF2": {"outcomes": {"50 °C": "no growth of NiAl, with solid AlN favoured", "75 to 175 °C": "no growth of NiAl, with solid AlN favoured; the co-reactant by itself, from the clean face, goes on depositing its own metal", "200 to 300 °C": "the cycles deposit an excess of the co-reactant's metal, with solid AlN favoured; the co-reactant by itself, from the clean face, goes on depositing its own metal", "325 to 650 °C": "the cycles deposit an excess of the co-reactant's metal, with solid C favoured; the co-reactant by itself, from the clean face, goes on depositing its own metal"}, "°C": [100, 150, 200, 250, 300, 350, 400], "Ni in a cycle": [0, 0, 0, 0, 0, 0, 0.0092], "Al in a cycle": [0.024, 0.65, 2.0, 9.5, 34, 110, 97], "Ni from the precursor alone, with no sink for its carbon": [0, 0, 0, 0, 0, 0, 0], "Ni from the precursor alone, if its residues can form solids, and its carbon graphite, with no barrier": [0, 0, 0, 0, 0, 0, 0], "atoms from Al(C2H5)3 alone, in one dose after a long exposure of the clean face": [5.7, 120, 1100, 210, 27, 98, 230], "still_changing_in_the_last_cycle": "50 to 100 and 150 to 400 °C", "C left in broken ligands by its first dose": [14, 12, 12, 11, 9.6, 9.5, 9.4], "at_175_°C_where_the_cycles_give_no_growth": {"left_on_each_nm2": {"Al*": 12, "Al(C2H5)*": 4.7, "CH2C(CH2)N*": 3.8, "H*": 0.64}, "most_limiting_step": "Ni(iPr-amd)2* + H* → Ni(iPr-amd)* + HiPr-amd*, in the dose and purge of Ni(iPr-amd)2. Its barrier on the bare face is 0.00 eV. Made ten times faster both ways, it raises the growth a few cycles later from 0.00093 to 0.0063, the most of 15 tried that pile up no residue. Over the last 20 of 200 more cycles the mean growth is 0.0063 with that haste, and 0.00084 without."}}, "r²SCAN+rVV10": {"outcomes": {"50 °C": "no growth of NiAl, with solid C favoured", "75 °C": "no growth of NiAl, with solid AlN favoured", "100 to 225 °C": "no growth of NiAl, with solid AlN favoured; the co-reactant by itself, from the clean face, goes on depositing its own metal", "250 to 475 °C": "the cycles deposit an excess of the co-reactant's metal, with solid AlN favoured; the co-reactant by itself, from the clean face, goes on depositing its own metal", "500 to 650 °C": "the cycles deposit an excess of the co-reactant's metal, with solid C favoured; the co-reactant by itself, from the clean face, goes on depositing its own metal"}, "°C": [100, 150, 200, 250, 300, 350, 400], "Ni in a cycle": [0.012, 0, 0, 0, 0, 0, 0], "Al in a cycle": [0.16, 0.023, 0.17, 6.3, 55, 66, 950], "Ni from the precursor alone, with no sink for its carbon": [0, 0, 0, 0, 0, 0, 0], "Ni from the precursor alone, if its residues can form solids, and its carbon graphite, with no barrier": [0, 0, 0, 0, 0, 0, 0], "atoms from Al(C2H5)3 alone, in one dose after a long exposure of the clean face": [0.73, 24, 380, 2100, 88, 95, 960], "still_changing_in_the_last_cycle": "75 to 100 and 150 to 350 °C", "C left in broken ligands by its first dose": [14, 13, 12, 11, 10, 9.8, 9.6], "at_225_°C_where_the_cycles_give_no_growth": {"left_on_each_nm2": {"Al*": 9.5, "Al(C2H5)*": 4.7, "CH2C(CH2)N*": 3.8, "H*": 0.8}, "most_limiting_step": "Ni(CH3CH(CH3)NC(CH3)NC(CH3)CH3)* → Ni* + CH3CH(CH3)NC(CH3)NC(CH3)CH3*, in the dose and purge of Ni(iPr-amd)2. Its barrier on the bare face is 1.27 eV. Made ten times faster both ways, it raises the growth a few cycles later from 0.00049 to 0.0011, the most of 20 tried that pile up no residue. Over the last 20 of 200 more cycles the mean growth is 0.001 with that haste, and 0.00017 without. It makes a bare adatom, which real growth may not need."}}, "optB88-vdW": {"outcomes": {"50 °C": "no growth of NiAl", "75 °C": "no growth of NiAl, with solid AlN favoured", "100 to 250 °C": "no growth of NiAl, with solid AlN favoured; the co-reactant by itself, from the clean face, goes on depositing its own metal", "275 to 325 °C": "the cycles deposit an excess of the co-reactant's metal, with solid AlN favoured; the co-reactant by itself, from the clean face, goes on depositing its own metal", "350 to 650 °C": "the cycles deposit an excess of the co-reactant's metal, with solid C favoured; the co-reactant by itself, from the clean face, goes on depositing its own metal"}, "°C": [100, 150, 200, 250, 300, 350, 400], "Ni in a cycle": [0, 0.0063, 0, 0, 0, 0, 0], "Al in a cycle": [0, 0.053, 0.043, 0.69, 4.1, 38, 48], "Ni from the precursor alone, with no sink for its carbon": [0, 0, 0, 0, 0, 0, 0], "Ni from the precursor alone, if its residues can form solids, and its carbon graphite, with no barrier": [0, 0, 0, 0, 0, 0, 0], "atoms from Al(C2H5)3 alone, in one dose after a long exposure of the clean face": [0.73, 22, 240, 38, 8.2, 55, 120], "still_changing_in_the_last_cycle": "75 to 100 and 200 to 300 °C", "C left in broken ligands by its first dose": [14, 13, 12, 12, 10, 9.7, 9.5], "at_250_°C_where_the_cycles_give_no_growth": {"left_on_each_nm2": {"Al*": 11, "Al(C2H5)*": 4.7, "CH2C(CH2)N*": 3.7, "CHCHCH*": 0.19}, "most_limiting_step": "None was confirmed. Making Ni(iPr-amd)2* + H* → Ni(iPr-amd)* + HiPr-amd* ten times faster both ways raises the growth a few cycles later from 0.00014 to 0.0013, the most of 25 tried that pile up no residue, but that gain fades. Over the last 20 of 200 more cycles the mean growth is 0.00015 with that haste, and 7.7e-05 without. No other step was followed so long."}}, "RPBE": {"outcomes": {"50 to 100 °C": "no growth of NiAl", "125 °C": "no growth of NiAl; the co-reactant by itself, from the clean face, goes on depositing its own metal", "150 °C": "no growth of NiAl", "175 °C": "no growth of NiAl, with solid Al4C3 favoured", "200 °C": "no growth of NiAl, with solid Al4C3 favoured; the co-reactant by itself, from the clean face, goes on depositing its own metal", "225 to 300 °C": "the cycles deposit an excess of the co-reactant's metal, with solid Al4C3 favoured; the co-reactant by itself, from the clean face, goes on depositing its own metal", "325 °C": "the cycles deposit an excess of the co-reactant's metal, with solid C favoured; the co-reactant by itself, from the clean face, goes on depositing its own metal", "350 °C": "the cycles deposit an excess of the co-reactant's metal, with solid C favoured", "375 to 650 °C": "the cycles deposit an excess of the co-reactant's metal, with solid C favoured; the co-reactant by itself, from the clean face, goes on depositing its own metal"}, "°C": [100, 150, 200, 250, 300, 350, 400], "Ni in a cycle": [0, 0, 0, 0, 0, 0, 0], "Al in a cycle": [0.15, 0.41, 0.5, 6.7, 12, 14, 17], "Ni from the precursor alone, with no sink for its carbon": [0, 0, 0, 0, 0, 0, 0], "Ni from the precursor alone, if its residues can form solids, and its carbon graphite, with no barrier": [0, 0, 0, 0, 0, 0, 0], "atoms from Al(C2H5)3 alone, in one dose after a long exposure of the clean face": [0.1, 0.02, 0.48, 6.7, 12, 0.073, 17], "still_changing_in_the_last_cycle": "75 to 150 °C", "C left in broken ligands by its first dose": [0, 0, 0, 0, 0, 0, 0], "at_200_°C_where_the_cycles_give_no_growth": {"left_on_each_nm2": {"Al*": 10, "Al(C2H5)*": 4.7, "C2H2*": 3.0, "H*": 0.088}}}, "rev-vdW-DF2, if every adsorbate crowds every other": {"50 to 175 °C": "no growth of NiAl, with solid C favoured", "200 °C": "no growth of NiAl, with solid C favoured; the co-reactant by itself, from the clean face, goes on depositing its own metal", "225 to 250 °C": "no growth of NiAl, with solid AlN favoured; the co-reactant by itself, from the clean face, goes on depositing its own metal", "275 to 475 °C": "the cycles deposit an excess of the co-reactant's metal, with solid AlN favoured; the co-reactant by itself, from the clean face, goes on depositing its own metal", "500 to 650 °C": "the cycles deposit an excess of the co-reactant's metal, with solid C favoured; the co-reactant by itself, from the clean face, goes on depositing its own metal"}}, "one_simulated_cycle": {"about": "Cycle 100 of rev-vdW-DF2's simulation at 400 °C, on each nm². Only the largest amounts are given.", "doses": [{"dose": "Ni(iPr-amd)2", "gases_given_off_less_taken_up": {"C2H4(g)": 0.23, "H2(g)": 0.12, "CH3CH(CH3)NC(CH3)NC(CH3)CH3(g)": 0.017, "C2H2(g)": 0.0094, "Ni(iPr-amd)2(g)": -0.0092}, "left_after_its_purge": {"Al*": 10, "Al(C2H5)*": 4.4, "CH2C(CH2)N*": 2.4, "C*": 1.2, "CHCHCH*": 1.1, "N*": 0.25}, "change_in_solids": {"Al(s)": 0.26}}, {"dose": "Al(C2H5)3", "gases_given_off_less_taken_up": {"C2H4(g)": 290, "H2(g)": 140, "Al(C2H5)3(g)": -97, "C2H6(g)": 0.74, "C2H2(g)": 0.15}, "left_after_its_purge": {"Al*": 11, "Al(C2H5)*": 4.7, "CH2C(CH2)N*": 2.4, "C*": 1.2, "CHCHCH*": 1.0, "N*": 0.25}, "change_in_solids": {"Al(s)": 96}}]}, "simulated_window_up_to_400_°C": {"rev-vdW-DF2": "none", "r²SCAN+rVV10": "none", "optB88-vdW": "none", "RPBE": "none", "agreement": "No functional has one.", "rev-vdW-DF2, if every adsorbate crowds every other": "none"}}